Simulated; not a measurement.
{"formula": "Ti8Ir2Ga", "space_group": "C2/m", "property": "electric field gradients and quadrupole couplings", "method": {"name": "r²SCAN", "program": "dft", "known_error": "These runs use the DFT code's usual PAW data, as the ground state did."}, "notes": ["The gradients are for atoms at rest. Vzz is the tensor's principal value of largest size. A coupling is the size of eQVzz/h, for the isotope's tabulated quadrupole moment Q (Stone, IAEA, INDC(NDS)-0833, 2021). A site's number counts its element's sites in the structure's order.", "Spin–orbit coupling is left out, which can move the gradients at and beside Ir. In our tests it moved some heavy elements' by next to nothing, and Bi's in Bi₂Se₃ by over half.", "The gradients are those of the magnetic state, whose order, uneven filling of the orbitals or slight distortion can give a site a gradient or an asymmetry that the structure's symmetry forbids. Where it makes a site's atoms differ, the largest is given. An NQR line leaves out the hyperfine field of that order, which would split it.", "The remaining notes are on the crystal's structure and ground state.", "r²SCAN can give a metal moments that are too large, or that the real one lacks, and can choose the wrong order."], "caution": "Some of these results are doubtful; see the notes after them.", "values": {"sites": {"Ti1": {"Vzz_1e21_V_per_m2": -2.57, "asymmetry": 0.86, "isotope": "49Ti", "quadrupole_coupling_size_MHz": 15.3, "highest_NQR_line_MHz": 3.02}, "Ti2": {"Vzz_1e21_V_per_m2": -2.09, "asymmetry": 0.82, "isotope": "49Ti", "quadrupole_coupling_size_MHz": 12.5, "highest_NQR_line_MHz": 2.49}, "Ti3": {"Vzz_1e21_V_per_m2": -1.72, "asymmetry": 0.03, "isotope": "49Ti", "quadrupole_coupling_size_MHz": 10.3, "highest_NQR_line_MHz": 2.2}, "Ti4": {"Vzz_1e21_V_per_m2": -0.73, "asymmetry": 0.6, "isotope": "49Ti", "quadrupole_coupling_size_MHz": 4.36, "highest_NQR_line_MHz": 0.898}, "Ir": {"Vzz_1e21_V_per_m2": 4.52, "asymmetry": 0.06, "Vzz_axis": "at 63° to its shortest bond (to Ti)", "isotope": "191Ir", "quadrupole_coupling_size_MHz": 89.2, "highest_NQR_line_MHz": 44.6}, "Ga": {"Vzz_1e21_V_per_m2": 5.35, "asymmetry": 0.06, "isotope": "69Ga", "quadrupole_coupling_size_MHz": 22.1, "highest_NQR_line_MHz": 11.1}}}, "structure": {"cell": {"a": 13.23, "b": 4.389, "c": 6.934, "beta": 119.93}, "sites": [["Ti", "4i", 0.0937, 0, 0.4576], ["Ti", "4i", 0.1854, 0, 0.9265], ["Ti", "4i", 0.3593, 0, 0.8074], ["Ti", "4i", 0.445, 0, 0.2725], ["Ir", "4i", 0.2729, 0, 0.3663], ["Ga", "2a", 0, 0, 0]], "relaxed_in": "r²SCAN", "starting_structure": "a calculated one from the Alexandria database"}, "ground_state": {"method": "r²SCAN", "program": "dft", "energy_above_hull_meV_per_atom": 57, "magnetic_order": "antiferromagnetic"}, "notes_on_the_results": {"notes": ["By Löwdin's projections in the DFT code, Ir's d orbitals hold 7.97 electrons, and dxy + dx²−y² − (dxz + dyz)/2 − dz² is +0.01, with z along the axis of Vzz. These counts move charge from anions to cations, so they compare only between sites with like neighbours, and to about 0.03 electron. A positive imbalance makes Vzz more positive, but uneven p orbitals, which aren't counted, often outweigh it.", "The gradient at Ir is less sure than the known error says.", "At Ti1, Ti2, Ti3, Ti4 and Ga, a coarser mesh of k-points may change the gradient by up to a quarter, or by 0.04 × 10²¹ V/m² where it is small.", "Where the asymmetry is near 1, Vzz's sign and axis say little."]}, "run_times": {"this_property": ["r²SCAN single point with electric field gradients (22 atoms, 540 k-points, spin-polarised): 1.8 min on 16 vCPUs (Intel Xeon).", "r²SCAN single point with electric field gradients on a coarser k-mesh as a check (22 atoms, 240 k-points, spin-polarised): 1.8 min on 16 vCPUs (Intel Xeon).", "r²SCAN single point (22 atoms, 288 k-points, spin-polarised): 1.9 min on 16 vCPUs (AMD EPYC).", "Together these used 86 vCPU-minutes."]}}